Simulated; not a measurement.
{"material": "amorphous Zr₅₀Bi₄₀Nb₁₀ oxide", "nominal_atomic_percent": {"Bi": 14.04, "Nb": 3.51, "O": 64.91, "Zr": 17.54}, "how_its_cells_were_made": "The learned potential PET-MAD-S 1.6 cooled 6 melts of about 101 atoms (starting temperature 3600 to 4400 K) at 80 to 97 K/ps, with its pressure corrected to DFT's, to 45% of their starting temperature, and then to 300 K in a few ps. VASP, in r²SCAN+rVV10 without spin, then relaxed each glass's atoms and volume at 0 K. Springs kept the hot anions from pairing. So fast a quench leaves more disorder than a real glass has, and the composition may really crystallise or unmix.", "cell": "Number 5 of 6. One cell's values scatter about the glass's.", "atoms_in_the_cell": {"Bi": 14, "Nb": 4, "O": 65, "Zr": 17}, "structure": {"method": "A learned potential's quench, last relaxed in r²SCAN+rVV10 by our DFT code.", "cubic_cell_side_angstrom": 11.45, "positions_angstrom": {"Bi": [[1.33, 5.35, 3.33], [5.83, 1.84, 4.61], [3.43, 8.94, 0.31], [10.98, 3.9, 9.86], [8.75, 6.42, 9.38], [6.73, 10.33, 9.16], [5.97, 8.61, 2.95], [8.33, 3.61, 2.08], [0.53, 1.78, 1.9], [6.5, 3.47, 10.32], [1.83, 2.97, 7.39], [8.68, 9.44, 0.74], [9.13, 6.86, 4.26], [2.87, 5.37, 10.37]], "Nb": [[5.36, 6.51, 8.26], [3.75, 1.24, 9.76], [7.59, 10.17, 6.18], [11.32, 11.1, 5.46]], "O": [[10.58, 1.16, 3.86], [4.98, 3.58, 3.32], [9.52, 11.32, 1.54], [4.9, 1.64, 11.21], [10.23, 5.87, 10.81], [2.46, 0.54, 8.11], [0.25, 3.96, 6.11], [10.32, 11.33, 8.84], [2.47, 2.95, 1.41], [9.16, 11.36, 5.76], [5.07, 5.29, 9.86], [3.0, 9.09, 7.3], [11.31, 6.25, 4.62], [6.98, 5.41, 8.0], [8.84, 2.85, 6.42], [1.69, 11.16, 5.08], [8.11, 8.74, 5.2], [10.1, 8.57, 10.45], [11.11, 1.36, 6.37], [5.41, 4.11, 0.65], [0.32, 3.47, 3.41], [11.15, 7.43, 8.15], [6.11, 7.87, 9.16], [9.1, 4.36, 4.32], [4.03, 0.8, 5.46], [4.15, 9.58, 2.23], [4.83, 6.81, 6.48], [1.15, 4.8, 8.47], [1.7, 11.04, 2.46], [3.42, 6.7, 8.77], [9.83, 4.85, 8.3], [1.77, 8.41, 4.0], [10.05, 2.74, 1.22], [7.92, 1.86, 3.25], [6.28, 8.2, 0.86], [3.88, 6.83, 0.39], [2.5, 0.29, 10.76], [4.92, 0.28, 8.62], [1.5, 7.14, 10.32], [6.09, 3.95, 5.73], [1.51, 8.67, 1.0], [3.28, 2.96, 9.23], [11.33, 1.04, 11.12], [8.37, 9.33, 7.96], [11.25, 9.78, 6.72], [4.56, 0.97, 2.84], [0.94, 9.67, 9.22], [7.61, 9.94, 2.6], [4.09, 9.64, 4.99], [0.4, 2.17, 8.66], [1.71, 6.87, 6.56], [6.17, 6.05, 2.45], [9.17, 2.34, 9.5], [3.81, 6.49, 4.09], [7.61, 0.36, 7.8], [8.16, 11.08, 10.7], [10.49, 8.38, 1.76], [7.18, 6.12, 4.93], [7.53, 5.36, 10.92], [6.89, 11.19, 4.69], [10.55, 10.09, 3.95], [0.54, 5.88, 1.51], [9.34, 6.31, 6.29], [7.61, 2.4, 0.4], [5.84, 9.97, 6.99]], "Zr": [[1.73, 7.91, 8.4], [5.43, 5.36, 4.27], [11.33, 5.87, 6.75], [9.27, 1.21, 11.29], [0.62, 9.34, 2.75], [3.91, 10.86, 6.91], [0.83, 0.25, 9.49], [3.32, 11.02, 3.69], [5.86, 6.22, 0.48], [4.34, 2.6, 1.59], [9.35, 1.33, 7.7], [3.15, 7.84, 5.44], [7.9, 4.68, 6.28], [11.42, 7.31, 0.23], [10.32, 9.29, 8.57], [8.76, 11.45, 3.52], [10.45, 2.91, 4.91]]}}, "density": {"method": "The volume that VASP's r²SCAN+rVV10 gave after the learned potential's quench.", "known_error": "It was 4% from the measured density (root mean square) in 45 oxide glasses and dense films.", "g_per_cm3": 6.51}, "thermal_conductivity": {"method": "Calculated by the harmonic theory of Allen and Feldman, in r²SCAN+rVV10 without spin, by our plane-wave PAW DFT code. That relaxed the cell's atoms again at its volume, to 0.003 eV/Å, and found its force constants by perturbation theory, at 500 eV and Γ. They were interpolated to 4×4×4 wavevectors, with the long-ranged forces of the Born charges. A mode's diffusivity sums its couplings to the others by the heat flux, and we gave that sum's delta function a Gaussian's standard deviation of 0.98 meV, which is four spacings of the lower half of the modes. The modes have Bose–Einstein statistics, and the structure is frozen at every temperature. Anharmonicity, the long free paths of sound waves, any electrons' heat and a film's interfaces are left out.", "known_error": "It usually reads low, and it failed its check on films. For about 55 bulk oxide glasses at room temperature, it gave a median 0.8 of the measured value, and 0.65 to 1.1 for eight in ten. About a quarter of those were measured as diffusivities, which we multiplied by our own heat capacities. For 19 oxide and nitride films the median was 0.8 too, but that range was 0.5 to 1.6, and it predicted the changes between one laboratory's films no better than assuming none. In–Zn and In–Ga–Zn oxides read 0.45 to 0.75, and no oxide of Hf or Zr could be checked. Other temperatures are nearly unchecked, and the cold values can be much lower still, as Si₃N₄'s was at 100 K.", "cautions": ["Some of these results are doubtful; see the notes after them."], "at_300_k_w_per_m_k": 0.7, "along_x_y_and_z_at_300_k_w_per_m_k": [0.695, 0.671, 0.735], "by_temperature_w_per_m_k": {"100 K": 0.349, "150 K": 0.484, "200 K": 0.583, "250 K": 0.652, "300 K": 0.7, "400 K": 0.76, "500 K": 0.793, "600 K": 0.812}, "notes_on_the_results": {"cautions": ["In this cell, some interpolated modes away from Γ are imaginary, and are left out."]}}, "dielectric_response": {"method": "Perturbation theory in r²SCAN+rVV10 by our DFT code, on a shifted 2×2×2 mesh, with the ions' part from the harmonic modes at Γ. One soft mode can dominate that part in a cell.", "known_error": "These weren't themselves checked against measurements. In 356 oxide cells both constants were a median 2% above those of a method in VASP, whose static constant erred by about 25% against measured oxides. That one was 1.6 to 1.8 times too high for five of nine films with much La or Zr, and only 0.4 to 0.6 of the four highest measured constants, those of Nb₂O₅, SrTa₂O₆, LaLuO₃ and a bismuth borate.", "electronic_dielectric_constant": 4.76, "static_dielectric_constant": 32.9, "mean_born_charges_e": {"Bi": 4.14, "Nb": 5.48, "O": -2.61, "Zr": 5.27}}, "run_times": ["r²SCAN+rVV10 relaxation, perturbation theory with a field and Allen–Feldman sums in our DFT code (100 atoms): 846 s on 16 vCPUs (AMD EPYC)."]}